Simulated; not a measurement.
{"material": "amorphous Zr₂Al₂O₇", "defect": "B in place of Al", "method": "These results are calculated by density functional theory, in the hybrid HSE06 unless a key names another functional. The film is modelled by 6 periodic cells, with no surface, which were chosen from 8 for a low energy and a wide gap. First the learned potential PET-MAD-S 1.6 quenched them from the melt at about 60 K/ps, with springs to keep hot anions from pairing. r²SCAN then aged each by keeping whichever of over 100 local disturbances lowered it, and r²SCAN+rVV10 relaxed it to zero stress. Plain r²SCAN then relaxed its atoms once more. Each site is a random Al atom of a cell. The film only relaxes about the defect, and isn't melted or annealed with it, so an impurity that was there during growth may be bonded otherwise. Our plane-wave PAW DFT code relaxed each charge at fixed volume and spin, first in r²SCAN (500 eV) from distorted starts and from the neighbouring charges' structures, and then in HSE06 (450 eV) from the best of those, at Γ. Spin–orbit coupling and zero-point motion are left out. Charged cells have Kumagai and Oba's correction, and vertical levels that of Gake et al., both in our own code, with the film's dielectric constants from perturbation theory in r²SCAN, at Γ in one to three of its cells.", "known_error": "In our tests, mostly on vacancies, H and main-group guests in oxides and nitrides, a site's thermodynamic level in HSE06 moved by 0.05 eV in VASP at the same structures (root mean square), by 0.2 in a cell four times as large, and by 0.2 with 60% more starts, which moved a mean of six sites by 0.1. Most hardly moved, and a few by 1 eV or more. Those starts moved HSE06's vertical levels by 0.4 eV, and formation energies in both HSE06 and r²SCAN by 0.2, apart from two sites in Si₃N₄. Where we compared them, HSE06's gaps of such cells lay from about 1.5 eV under measured ones (SiO₂ and AlN) to about 1 over (Nb₂O₅), so whether a level near an edge is in a real film's gap isn't settled.", "check_against_measurements": "In HSE06, eleven vertical levels in amorphous oxides were 0.9 eV from measured absorption, photoemission and detrapping energies (root mean square), which misses our bar of 0.6, though an absorption also has the attraction that these leave out. The error in a change was 1.2 eV, against 2.1 for predicting none. HSE06's thermodynamic levels in two silicate glasses failed against redox potentials in melts: under 80% of pairs were in order, and changes were worse than predicting none. A melt compensates each charge and these cells don't, and the errors follow the defect's charge, by about 1 eV for each unit.", "definitions": "A level is the Fermi level at which two relaxed charges are equal in energy, whatever barrier lies between them. A vertical level keeps the atoms of its first charge, and has no attraction between electron and hole. Each method's edges are its own highest filled and lowest empty levels of the same cell with nothing added. They can be tail states, and they and the film's own traps can lie on the miscoordinated atoms that a fast quench leaves. U is the level at which a charge gains an electron less that at which it loses one. It is given only at sites where every carrier is on or beside the defect, and the spin on the B changes in both steps with no bond between anions made or broken, so its mean needn't be the difference of the mean levels. A carrier counts as spread if under about half of it lies in a sphere of 15 atoms' volume. So small a cell can't hold a shallow, hydrogen-like state. A state with no unpaired electron is spin-restricted. Each method has its own state of each charge, which is the lowest that it found, except that one with a spread carrier has to be 0.7 eV lower to count, and one with a carrier trapped elsewhere 0.5 eV. Charges that weren't tried can be lower, as the film itself can trap further carriers. A bond is any contact within 0.45 Å of the covalent radii's sum that no third atom bridges at over 80°. Formation energies have the Fermi level at the method's own valence edge, and exchange atoms with α-rhombohedral B and fcc Al. They leave out what the glass itself gained, where undoing the defect shows a gain. If the B held all the change, its formal valence would be the charge plus 3. An atom's spin or share is that in its Voronoi cell.", "charges_tried": ["+1", "0", "−1"], "site": "2 of 6", "place_angstrom": [1.69, 1.82, 9.35], "bonds_of_the_Al_that_was_there_in_r2scan": "O at 1.79, O at 1.82, O at 1.84, O at 1.86, O at 2.18 Å", "the_host_cells_atoms_by_number_of_bonds_in_r2scan": {"Al": {"4": 7, "5": 10, "6": 3}, "O": {"2": 1, "3": 44, "4": 24, "5": 1}, "Zr": {"5": 1, "6": 4, "7": 10, "8": 5}}, "structure_before_relaxing_made_from_the_r2scan_host": {"lattice_angstrom": [[10.906, -0.056, -0.169], [-0.057, 10.584, 0.031], [-0.17, 0.031, 10.558]], "positions_angstrom": {"Al1": [3.55, 3.93, 9.39], "Al2": [6.1, 5.06, 1.66], "Al3": [6.37, 8.73, 8.16], "Al4": [2.34, 6.41, 5.36], "Al5": [7.37, 2.56, -0.12], "Al6": [3.26, 8.27, 7.89], "Al7": [9.19, 10.02, 7.3], "Al8": [7.34, 7.09, 10.39], "Al9": [6.21, 3.18, 7.43], "Al10": [3.85, 9.82, 2.45], "Al11": [5.55, 7.2, 3.31], "Al12": [10.15, 10.46, 10.35], "Al13": [8.52, 5.2, 7.94], "Al14": [10.39, 1.71, 5.35], "Al15": [9.75, 10.48, 2.83], "Al16": [2.32, 9.44, 0.17], "Al17": [3.51, 9.02, 5.2], "Al18": [0.51, 7.87, 9.12], "Al19": [1.7, 11.08, 6.83], "O20": [8.63, 7.05, 11.61], "O21": [9.28, 9.27, 5.56], "O22": [7.06, 4.76, 7.01], "O23": [3.32, 0.02, 4.25], "O24": [10.43, 8.75, 7.73], "O25": [4.67, 5.93, 2.3], "O26": [8.99, 6.41, 6.73], "O27": [6.18, 1.02, -0.25], "O28": [7.41, 1.8, 1.68], "O29": [6.36, 7.21, 7.3], "O30": [5.49, 0.22, 2.3], "O31": [6.04, 6.27, 0.26], "O32": [1.94, 3.55, 8.69], "O33": [9.99, 4.17, 8.03], "O34": [9.24, 3.93, 2.27], "O35": [2.39, 9.46, 6.8], "O36": [4.09, 9.04, 0.71], "O37": [6.7, 1.2, 4.71], "O38": [6.93, 7.88, 4.49], "O39": [4.21, 8.38, 3.57], "O40": [0.64, 4.02, 0.69], "O41": [9.15, 10.62, 1.08], "O42": [0.5, 9.16, -0.08], "O43": [4.7, 9.33, 8.39], "O44": [0.96, 0.86, 5.25], "O45": [6.14, 3.69, 0.49], "O46": [4.06, 6.75, 8.67], "O47": [0.84, 3.34, 3.15], "O48": [7.54, 2.78, 8.6], "O49": [1.65, 8.02, 4.74], "O50": [10.92, 3.38, 5.59], "O51": [9.26, 1.2, 6.61], "O52": [9.32, 6.59, 4.29], "O53": [0.67, 1.4, 7.9], "O54": [0.88, 6.72, 7.64], "O55": [3.35, 5.02, 0.09], "O56": [2.49, 0.24, 9.57], "O57": [-0.05, 6.53, 10.08], "O58": [3.41, 3.38, 2.35], "O59": [6.54, 8.3, 1.95], "O60": [11.32, 0.77, 2.28], "O61": [11.07, 1.51, 10.19], "O62": [7.11, 5.95, 2.95], "O63": [2.27, 8.2, 9.41], "O64": [4.89, 4.11, 8.3], "O65": [5.38, 5.88, 4.95], "O66": [2.07, 9.42, 2.02], "O67": [2.35, 6.92, 1.37], "O68": [2.64, 5.55, 3.83], "O69": [3.66, 2.33, 10.12], "O70": [8.97, 2.99, 10.47], "O71": [9.2, 0.17, 8.93], "O72": [9.46, 1.5, 3.8], "O73": [3.62, 7.45, 6.23], "O74": [7.02, 8.71, 9.83], "O75": [3.27, 2.56, 4.76], "O76": [5.43, 3.31, 5.74], "O77": [3.28, 1.29, 7.22], "O78": [8.42, 4.11, 4.71], "O79": [0.2, 5.95, 2.46], "O80": [8.19, 5.76, 9.53], "O81": [10.3, 8.76, 2.85], "O82": [5.84, 3.52, 2.98], "O83": [8.05, 9.89, 3.18], "O84": [5.15, 9.82, 5.7], "O85": [5.7, 1.45, 7.48], "O86": [7.44, 9.72, 7.21], "O87": [2.92, 5.02, 6.4], "O88": [0.59, 5.84, 5.43], "O89": [3.26, 0.96, 1.84], "Zr90": [4.24, 4.26, 4.19], "Zr91": [4.08, 6.97, 0.2], "Zr92": [8.42, 7.77, 2.87], "Zr93": [4.92, 5.83, 7.11], "Zr94": [7.63, 2.58, 3.56], "Zr95": [2.12, 1.52, 3.42], "Zr96": [1.18, 7.86, 2.78], "Zr97": [10.49, 2.47, 1.46], "Zr98": [7.51, 5.91, 5.24], "Zr99": [4.69, 1.32, 5.65], "Zr100": [6.97, 10.15, 1.22], "Zr101": [7.13, 9.82, 5.18], "Zr102": [10.48, 7.59, 5.98], "Zr103": [9.57, 2.16, 8.51], "Zr104": [4.47, 0.68, 8.89], "Zr105": [0.96, 4.65, 7.22], "Zr106": [4.93, 2.12, 1.46], "Zr107": [10.36, 4.63, 3.93], "Zr108": [2.13, 4.92, 1.82], "Zr109": [9.77, 5.38, 10.95], "B110": [1.69, 1.82, 9.35]}}, "gap_in_hse06_ev": 5.45, "gap_in_r2scan_ev": 4.21, "levels": [{"charges": "+1/0", "above_valence_edge_in_hse06_ev": 0.77, "below_conduction_edge_in_hse06_ev": 4.68, "above_valence_edge_in_r2scan_ev": 0.1, "notes_on_hse06": ["Here a carrier lies mainly on the film's atoms beyond the defect's first neighbours at charge +1, in a trap that the film has anyway or that the defect made."]}, {"charges": "0/−1", "above_valence_edge_in_hse06_ev": 4.79, "below_conduction_edge_in_hse06_ev": 0.65, "above_valence_edge_in_r2scan_ev": 3.91, "notes_on_hse06": ["Here a carrier lies mainly on the film's atoms beyond the defect's first neighbours at charge −1, in a trap that the film has anyway or that the defect made."]}], "states_in_hse06": [{"charge": "+1", "unpaired_electrons": 1, "carriers": "some trapped elsewhere in the film", "lowest_of_the_charges_tried_at_fermi_levels": "below 0.77 eV", "formation_energy_in_r2scan_ev": 1.4, "correction_included_in_hse06_ev": 0.06, "bonds_of_the_added_B": "O at 1.36, O at 1.36, O at 1.41 Å", "atoms_with_most_spin": [{"atom": "O59", "spin": 0.74, "from_the_added_atom_angstrom": 6.9, "bonds": "Al at 2.08, Zr at 2.24, Zr at 2.25 Å"}, {"atom": "O31", "spin": 0.2, "from_the_added_atom_angstrom": 7.2, "bonds": "Al at 1.74, Al at 1.90, Zr at 2.12 Å"}], "other_minima": [{"uncorrected_energy_over_this_in_hse06_ev": 0.65, "unpaired_electrons": 1}], "unpaired_electrons_tried_in_either_method": [1], "starts": {"HSE06": 3, "r²SCAN": 11}, "largest_force_ev_per_angstrom": 0.021, "relaxed_positions_of_atoms_that_moved_over_0.15_angstrom": {"Al3": [6.34, 8.86, 8.24], "Al11": [5.48, 7.12, 3.46], "Al12": [10.01, 10.33, 10.33], "O29": [6.31, 7.26, 7.57], "O31": [6.04, 6.45, 0.43], "O32": [2.01, 3.81, 8.52], "O53": [0.79, 1.2, 8.08], "O56": [2.31, 0.35, 9.72], "O61": [11.09, 1.32, 10.12], "O69": [3.93, 2.38, 10.16], "O70": [8.99, 2.83, 10.48], "O87": [3.02, 5.05, 6.22], "Zr104": [4.41, 0.84, 8.87], "B110": [1.18, 1.02, 9.37]}}, {"charge": "0", "unpaired_electrons": 0, "lowest_of_the_charges_tried_at_fermi_levels": "above 0.77 eV and below 4.79 eV", "formation_energy_in_r2scan_ev": 1.5, "bonds_of_the_added_B": "O at 1.36, O at 1.36, O at 1.40 Å", "unpaired_electrons_tried_in_either_method": [0], "starts": {"HSE06": 1, "r²SCAN": 8}, "largest_force_ev_per_angstrom": 0.041, "relaxed_positions_of_atoms_that_moved_over_0.15_angstrom": {"Al12": [10.0, 10.31, 10.34], "O32": [2.0, 3.79, 8.49], "O53": [0.79, 1.17, 8.1], "O56": [2.32, 0.33, 9.72], "O61": [11.09, 1.29, 10.14], "O69": [3.91, 2.37, 10.14], "O70": [8.98, 2.76, 10.48], "O87": [3.0, 5.05, 6.22], "B110": [1.19, 0.99, 9.38]}}, {"charge": "−1", "unpaired_electrons": 1, "carriers": "some trapped elsewhere in the film", "lowest_of_the_charges_tried_at_fermi_levels": "above 4.79 eV", "formation_energy_in_r2scan_ev": 5.41, "correction_included_in_hse06_ev": 0.15, "bonds_of_the_added_B": "O at 1.36, O at 1.36, O at 1.40 Å", "atoms_with_most_spin": [{"atom": "Zr100", "spin": 0.39, "from_the_added_atom_angstrom": 5.9, "bonds": "O at 2.05, O at 2.09, O at 2.22, O at 2.25, O at 2.29, O at 2.31, O at 2.50 Å"}, {"atom": "Zr92", "spin": 0.27, "from_the_added_atom_angstrom": 6.7, "bonds": "O at 2.02, O at 2.09, O at 2.15, O at 2.18, O at 2.19, O at 2.24, O at 2.24 Å"}], "unpaired_electrons_tried_in_either_method": [1], "starts": {"HSE06": 2, "r²SCAN": 10}, "largest_force_ev_per_angstrom": 0.036, "relaxed_positions_of_atoms_that_moved_over_0.15_angstrom": {"Al12": [10.02, 10.32, 10.38], "O20": [8.59, 6.88, 11.58], "O32": [2.01, 3.78, 8.48], "O41": [9.22, 10.79, 1.15], "O53": [0.81, 1.17, 8.11], "O56": [2.33, 0.3, 9.73], "O61": [11.12, 1.29, 10.15], "O69": [3.91, 2.35, 10.14], "O87": [3.01, 5.06, 6.22], "B110": [1.21, 0.98, 9.39]}}]}